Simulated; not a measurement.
{"material": "C2/c Pd₅B₂(100) on I4/mmm Pt₂Si(112)", "family": "joints between two conductors", "design": {"substrate": "Pt2Si", "film": "Pd5B2", "fit": 1}, "method": "One abrupt interface between two stoichiometric slabs in vacuum, at 0 K, with the film strained to the substrate. Indices are on the axes of each space group's standard setting. Each crystal was relaxed beforehand in r²SCAN+rVV10 in VASP. The learned potential PET-MAD ranked its faces and endings, and with D3 chose the arrangement, and but for magnetic metals and some other magnets set the film's thinning and inner displacements and each slab's far face, which DFT holds as they are. r²SCAN+rVV10 in our DFT code (PAW, 480 eV, dipole correction) relaxed up to 6 Å on each side of the interface, and the same atoms of each slab alone, for up to three pairs of endings. The values are those of the pair with the highest work of separation less the cost of its two cuts, which is the potential's less what the bare slabs gain in DFT.", "check_against_measurements": {"summary": "The works were compared with published values for 30 pairs. The 6 pairs of solid elements, whose values rest on estimated surface energies, were 0.27 J/m² off (root mean square), but the 24 of a metal on a carbide, nitride or boride, mostly measured as liquid drops and then raised by 28% (the median by which the solid metals' calculated surface energies exceed their liquids' measured surface tensions), were 1.3 J/m² too high on average, and their differences hardly beat predicting none (1.15 against 1.26 J/m²). The work functions of 41 faces, nearly all of elements, were 0.31 eV off, and 0.11 eV too low on average. Works between other compounds, and the distance, are unchecked. About a fifth of the library was added after this comparison: most of its magnets, ordered alloys and semimetals, every crystal of over 24 atoms, and those with Pr, Nd or a noble gas.", "properties": {"work of separation": {"bar": "missed, with an error in a change of 1.18 J/m², against a bar of 0.45 and 1.44 for predicting no change", "least_change_taken_as_resolved": "1.45 J/m²"}, "contact potential": {"bar": "missed, with an error in a change of 0.41 eV, against a bar of 0.30 and 0.82 for predicting no change", "least_change_taken_as_resolved": "0.45 eV"}}}, "warnings": ["Nothing tests how far the two crystals would react in time, or whether this interface could be grown. Other faces, endings or oxygen contents can give very different values."], "caution": "Some of these results are doubtful; see the notes after them.", "substrate": {"formula": "Pt2Si", "space_group": "I4/mmm", "lattice_lengths_A": [3.938, 3.938, 5.954], "face": "(112)", "cells_in_the_ending": 1, "outer_planes_before_relaxing": "Pt₂Si, Pt₂Si at 2.0 Å", "on_the_relaxed_bare_face": "each element's outermost atom lies at a depth of 0.0 Å for Si and 0.1 Å for Pt", "bare_work_function_eV": 5.33}, "film": {"formula": "Pd5B2", "space_group": "C2/c", "lattice_lengths_A": [12.818, 4.963, 5.477], "face": "(100)", "cells_in_the_ending": 1, "outer_planes_before_relaxing": "Pd₂, Pd₂B₂ at 1.3 Å, Pd₂ at 2.7 Å", "on_the_relaxed_bare_face": "each element's outermost atom lies at a depth of 0.0 Å for Pd and 1.5 Å for B", "note": "The lattice lengths are the unstrained crystal's, and the bare levels the strained film's.", "bare_work_function_eV": 4.83}, "fit": "4 cells of Pd₅B₂(100) on 5 of Pt₂Si(112), with [001] along [1-10], in 113.5 Å² and 202 atoms; the film is strained by +2.7% and +1.7% in the plane and −1.8% along its normal", "values": {"work_of_separation_J_per_m2": 2.93, "shortest_distance_across_A": 2.28, "contact_potential_eV": -0.5}, "standard_errors": {}, "definitions": {"work_of_separation_J_per_m2": "The energy to part the interface into two relaxed slabs, with the film still strained.", "shortest_distance_across_A": "The shortest distance between an atom of the substrate and one of the film.", "contact_potential_eV": "The film's work function less the substrate's, on the bare faces that join."}, "search": ["the learned potential PET-MAD, with D3's dispersion, relaxed 30 placings of 3 pairs of endings, and has a work of separation of 3.19 J/m² for this one", "Pt₂Si ends, before relaxing and in one cell of its face, in Pt₂Si, Pt₂Si at 2.0 Å", "Pd₅B₂ ends, before relaxing and in one cell of its face, in Pd₂, Pd₂B₂ at 1.3 Å, Pd₂ at 2.7 Å"], "other_endings": ["in the same DFT with Pd₅B₂ ending in Pd₂, Pd₂B₂ at 1.4 Å, Pd₂ at 2.7 Å, which ranks 0.15 J/m² behind: contact potential −0.91 eV and work of separation 2.86 J/m², with a bare work function of 4.43 eV for Pd₅B₂ and Pd–Si nearest across (its joined cell's furthest atom, of Pd, moved 1.81 Å; less sure, for a rearranged joined cell, a rearranged bare slab and a slab that may have changed form)", "in the same DFT with Pd₅B₂ ending in Pd₂B₂, Pd₂ at 1.5 Å, Pd₂ at 2.4 Å, which ranks 0.31 J/m² behind: contact potential −0.45 eV and work of separation 2.66 J/m², with a bare work function of 4.88 eV for Pd₅B₂ and B–Pt nearest across (its joined cell's furthest atom, of Pt, moved 0.58 Å)"], "bonding": "shortest distance across 2.28 Å (Pd–Si, the film's atom first); contacts within 1.17 times their covalent radii and 0.7 Å of both atoms' shortest: Pd–Si 7.0 per nm² at 2.28–2.90 Å, Pd–Pt 22.9 per nm² at 2.67–3.20 Å", "structure": {"cell_A": [[0.0, 5.569, 0.0], [-20.382, 0.0, 0.0], [0.0, 0.0, 36.0]], "symbols": "Pt Pt Si Pt Pt Si Pt Pt Si Pt Pt Si Pt Pt Si Pt Pt Si Pt Pt Si Pt Pt Si Pt Pt Si Pt Pt Si Pt Pt Si Pt Pt Si Pt Pt Si Pt Pt Si Pt Pt Si Pt Pt Si Pt Pt Si Pt Pt Si Pt Pt Si Pt Pt Si Pt Pt Si Pt Pt Si Pt Pt Si Pt Pt Si Pt Pt Si Pt Pt Si Pt Pt Si Pt Pt Si Pt Pt Si Pt Pt Si Pd Pd B B Pd Pd Pd Pd B B Pd Pd Pd Pd Pd Pd B B Pd Pd Pd Pd B B Pd Pd Pd Pd Pd Pd B B Pd Pd Pd Pd B B Pd Pd Pd Pd Pd Pd B B Pd Pd Pd Pd B B Pd Pd Pd Pd Pd Pd B B Pd Pd Pd Pd B B Pd Pd Pd Pd Pd Pd B B Pd Pd Pd Pd B B Pd Pd Pd Pd Pd Pd B B Pd Pd Pd Pd B B Pd Pd Pd Pd Pd Pd B B Pd Pd Pd Pd B B Pd Pd Pd Pd", "substrate_atoms": 90, "positions_from_the_learned_potential_A": [[-15.93, 1.43, 6.61], [-15.93, 4.14, 6.62], [-13.89, 2.79, 6.5], [-13.9, 4.19, 8.58], [-13.9, 1.39, 8.57], [-15.94, 0.0, 8.51], [-15.97, 1.39, 10.57], [-15.97, 4.18, 10.57], [-13.94, 2.79, 10.56], [-13.93, 4.2, 12.55], [-13.92, 1.41, 12.57], [-15.98, 0.02, 12.55], [-15.98, 1.43, 14.51], [-15.98, 4.22, 14.51], [-13.95, 2.83, 14.58], [-14.02, 4.3, 16.48], [-14.03, 1.47, 16.5], [-15.99, 0.1, 16.76], [-11.85, 1.43, 6.61], [-11.85, 4.14, 6.62], [-9.82, 2.79, 6.5], [-9.83, 4.19, 8.58], [-9.82, 1.39, 8.57], [-11.87, 0.0, 8.51], [-11.89, 1.39, 10.57], [-11.9, 4.18, 10.57], [-9.86, 2.79, 10.56], [-9.87, 4.17, 12.57], [-9.86, 1.38, 12.58], [-11.89, 0.01, 12.59], [-11.91, 1.41, 14.61], [-11.92, 4.2, 14.58], [-9.89, 2.77, 14.63], [-9.94, 4.22, 16.53], [-9.87, 1.41, 16.6], [-11.91, 0.07, 16.73], [-7.78, 1.43, 6.61], [-7.78, 4.14, 6.62], [-5.74, 2.79, 6.5], [-5.75, 4.19, 8.58], [-5.75, 1.39, 8.57], [-7.79, 0.0, 8.51], [-7.82, 1.39, 10.57], [-7.82, 4.18, 10.57], [-5.78, 2.79, 10.56], [-5.78, 4.15, 12.58], [-5.79, 1.36, 12.57], [-7.82, 5.55, 12.57], [-7.84, 1.33, 14.57], [-7.83, 4.1, 14.53], [-5.79, 2.7, 14.64], [-5.75, 4.07, 16.58], [-5.82, 1.3, 16.62], [-7.8, 5.43, 16.53], [-3.7, 1.43, 6.61], [-3.7, 4.14, 6.62], [-1.66, 2.79, 6.5], [-1.67, 4.19, 8.58], [-1.67, 1.39, 8.57], [-3.71, 0.0, 8.51], [-3.74, 1.39, 10.57], [-3.74, 4.18, 10.57], [-1.71, 2.79, 10.56], [-1.71, 4.17, 12.59], [-1.71, 1.39, 12.59], [-3.74, 5.55, 12.58], [-3.74, 1.35, 14.58], [-3.75, 4.12, 14.55], [-1.69, 2.77, 14.66], [-1.66, 4.21, 16.57], [-1.69, 1.4, 16.61], [-3.79, 5.49, 16.55], [-20.01, 1.43, 6.61], [-20.0, 4.14, 6.62], [-17.97, 2.79, 6.5], [-17.98, 4.19, 8.58], [-17.98, 1.39, 8.57], [-20.02, 0.0, 8.51], [-20.05, 1.39, 10.57], [-20.05, 4.18, 10.57], [-18.01, 2.79, 10.56], [-18.03, 4.2, 12.55], [-18.04, 1.4, 12.57], [-20.07, 0.01, 12.6], [-20.04, 1.4, 14.62], [-20.05, 4.2, 14.6], [-18.0, 2.83, 14.56], [-17.92, 4.27, 16.48], [-17.91, 1.49, 16.5], [-20.04, 0.04, 16.72], [-1.48, 1.97, 29.5], [-0.43, 4.75, 29.5], [-2.28, 3.85, 29.07], [-20.02, 1.06, 29.07], [-3.09, 0.01, 28.29], [-19.2, 2.79, 28.29], [-1.36, 3.62, 27.14], [-0.55, 0.83, 27.14], [-2.02, 5.18, 25.85], [-20.28, 2.4, 25.84], [-3.03, 1.54, 25.77], [-19.27, 4.32, 25.77], [-0.61, 0.72, 24.51], [-1.3, 3.51, 24.52], [-19.2, 2.73, 23.49], [-3.09, 5.53, 23.5], [-20.25, 4.55, 23.16], [-2.03, 1.79, 23.1], [-0.84, 0.31, 21.85], [-1.04, 3.11, 21.8], [-18.88, 4.34, 21.11], [-3.31, 1.65, 21.11], [-20.02, 0.33, 20.2], [-2.26, 3.13, 19.99], [-0.87, 1.71, 19.22], [-0.83, 4.46, 19.19], [-3.2, 0.24, 18.72], [-18.89, 2.93, 18.61], [-6.58, 1.97, 29.5], [-5.52, 4.75, 29.5], [-7.37, 3.85, 29.07], [-4.73, 1.06, 29.07], [-8.18, 0.01, 28.29], [-3.92, 2.79, 28.29], [-6.46, 3.62, 27.14], [-5.65, 0.83, 27.14], [-7.12, 5.18, 25.85], [-4.99, 2.4, 25.84], [-8.12, 1.54, 25.77], [-3.98, 4.32, 25.77], [-5.71, 0.72, 24.51], [-6.4, 3.51, 24.52], [-3.92, 2.75, 23.5], [-8.18, 5.53, 23.48], [-4.98, 4.57, 23.16], [-7.13, 1.79, 23.11], [-5.93, 0.34, 21.85], [-6.14, 3.13, 21.83], [-3.59, 4.36, 21.1], [-8.43, 1.68, 21.11], [-4.66, 0.36, 20.2], [-7.29, 3.12, 20.01], [-5.76, 1.83, 19.28], [-5.89, 4.58, 19.25], [-8.2, 0.44, 18.71], [-3.45, 3.04, 18.32], [-11.68, 1.97, 29.5], [-10.62, 4.75, 29.5], [-12.47, 3.85, 29.07], [-9.83, 1.06, 29.07], [-13.28, 0.01, 28.29], [-9.01, 2.79, 28.29], [-11.55, 3.62, 27.14], [-10.74, 0.83, 27.14], [-12.21, 5.18, 25.85], [-10.09, 2.4, 25.84], [-13.22, 1.54, 25.77], [-9.08, 4.32, 25.77], [-10.8, 0.72, 24.51], [-11.5, 3.51, 24.52], [-9.0, 2.76, 23.51], [-13.27, 5.53, 23.5], [-10.07, 4.57, 23.16], [-12.23, 1.77, 23.09], [-11.0, 0.3, 21.79], [-11.17, 3.09, 21.82], [-8.64, 4.4, 21.03], [-13.47, 1.59, 21.12], [-9.75, 0.35, 20.11], [-12.26, 3.19, 20.08], [-10.92, 1.75, 19.13], [-10.85, 4.47, 19.1], [-13.26, 0.13, 18.77], [-8.02, 3.14, 18.1], [-16.77, 1.97, 29.5], [-15.71, 4.75, 29.5], [-17.56, 3.85, 29.07], [-14.92, 1.06, 29.07], [-18.38, 0.01, 28.29], [-14.11, 2.79, 28.29], [-16.65, 3.62, 27.14], [-15.84, 0.83, 27.14], [-17.31, 5.18, 25.85], [-15.18, 2.4, 25.84], [-18.32, 1.54, 25.77], [-14.17, 4.32, 25.77], [-15.9, 0.72, 24.51], [-16.59, 3.51, 24.52], [-14.12, 2.75, 23.49], [-18.35, 5.53, 23.49], [-15.16, 4.57, 23.11], [-17.3, 1.79, 23.07], [-16.09, 0.33, 21.78], [-16.32, 3.12, 21.75], [-13.79, 4.36, 21.12], [-18.58, 1.6, 21.1], [-14.89, 0.34, 20.08], [-17.47, 3.11, 19.99], [-16.15, 1.62, 18.97], [-16.07, 4.42, 18.99], [-18.67, 0.14, 18.7], [-13.66, 2.91, 18.72]], "relaxed_positions_A": [[-15.93, 1.43, 6.61], [-15.93, 4.14, 6.62], [-13.89, 2.79, 6.5], [-13.9, 4.19, 8.58], [-13.9, 1.39, 8.57], [-15.94, 0.0, 8.51], [-15.97, 1.39, 10.57], [-15.97, 4.18, 10.57], [-13.94, 2.79, 10.56], [-13.93, 4.2, 12.55], [-13.92, 1.41, 12.56], [-15.98, 0.02, 12.55], [-15.98, 1.43, 14.51], [-15.98, 4.23, 14.51], [-13.96, 2.83, 14.57], [-14.03, 4.29, 16.49], [-14.04, 1.47, 16.51], [-16.0, 0.11, 16.75], [-11.85, 1.43, 6.61], [-11.85, 4.14, 6.62], [-9.82, 2.79, 6.5], [-9.83, 4.19, 8.58], [-9.82, 1.39, 8.57], [-11.87, 0.0, 8.51], [-11.89, 1.39, 10.57], [-11.9, 4.18, 10.57], [-9.86, 2.79, 10.56], [-9.88, 4.16, 12.57], [-9.87, 1.38, 12.57], [-11.89, 0.01, 12.58], [-11.92, 1.4, 14.6], [-11.93, 4.19, 14.56], [-9.9, 2.74, 14.62], [-9.96, 4.19, 16.51], [-9.89, 1.39, 16.6], [-11.92, 0.05, 16.7], [-7.78, 1.43, 6.61], [-7.78, 4.14, 6.62], [-5.74, 2.79, 6.5], [-5.75, 4.19, 8.58], [-5.75, 1.39, 8.57], [-7.79, 0.0, 8.51], [-7.82, 1.39, 10.57], [-7.82, 4.18, 10.57], [-5.78, 2.79, 10.56], [-5.79, 4.14, 12.58], [-5.79, 1.35, 12.57], [-7.83, 5.54, 12.57], [-7.85, 1.31, 14.58], [-7.84, 4.07, 14.53], [-5.8, 2.67, 14.63], [-5.75, 4.0, 16.59], [-5.83, 1.23, 16.62], [-7.82, 5.37, 16.54], [-3.7, 1.43, 6.61], [-3.7, 4.14, 6.62], [-1.66, 2.79, 6.5], [-1.67, 4.19, 8.58], [-1.67, 1.39, 8.57], [-3.71, 0.0, 8.51], [-3.74, 1.39, 10.57], [-3.74, 4.18, 10.57], [-1.71, 2.79, 10.56], [-1.71, 4.17, 12.58], [-1.71, 1.39, 12.58], [-3.75, 5.55, 12.57], [-3.75, 1.34, 14.58], [-3.75, 4.1, 14.54], [-1.69, 2.77, 14.64], [-1.66, 4.22, 16.56], [-1.69, 1.4, 16.6], [-3.8, 5.46, 16.54], [-20.01, 1.43, 6.61], [-20.0, 4.14, 6.62], [-17.97, 2.79, 6.5], [-17.98, 4.19, 8.58], [-17.98, 1.39, 8.57], [-20.02, 0.0, 8.51], [-20.05, 1.39, 10.57], [-20.05, 4.18, 10.57], [-18.01, 2.79, 10.56], [-18.03, 4.21, 12.55], [-18.03, 1.41, 12.56], [-20.07, 0.01, 12.59], [-20.04, 1.42, 14.58], [-20.05, 4.2, 14.58], [-18.01, 2.84, 14.54], [-17.93, 4.28, 16.47], [-17.94, 1.5, 16.49], [-20.04, 0.06, 16.69], [-1.47, 1.98, 29.51], [-0.41, 4.76, 29.51], [-2.26, 3.86, 29.08], [-20.0, 1.07, 29.08], [-3.07, 0.02, 28.3], [-19.18, 2.8, 28.3], [-1.34, 3.63, 27.15], [-0.53, 0.85, 27.14], [-2.0, 5.2, 25.86], [-20.26, 2.41, 25.85], [-3.01, 1.55, 25.78], [-19.25, 4.33, 25.78], [-0.6, 0.74, 24.52], [-1.29, 3.52, 24.53], [-19.16, 2.74, 23.52], [-3.09, 5.55, 23.52], [-20.22, 4.54, 23.15], [-2.01, 1.8, 23.09], [-0.84, 0.3, 21.87], [-1.0, 3.1, 21.8], [-18.85, 4.36, 21.11], [-3.29, 1.68, 21.13], [-20.02, 0.34, 20.23], [-2.24, 3.14, 20.01], [-0.84, 1.72, 19.23], [-0.84, 4.49, 19.19], [-3.22, 0.31, 18.71], [-18.85, 2.96, 18.63], [-6.56, 1.98, 29.51], [-5.5, 4.76, 29.51], [-7.35, 3.86, 29.08], [-4.71, 1.07, 29.08], [-8.17, 0.02, 28.3], [-3.9, 2.8, 28.3], [-6.44, 3.63, 27.15], [-5.63, 0.85, 27.14], [-7.1, 5.2, 25.86], [-4.98, 2.41, 25.85], [-8.11, 1.55, 25.78], [-3.96, 4.33, 25.78], [-5.69, 0.74, 24.52], [-6.38, 3.52, 24.53], [-3.88, 2.77, 23.53], [-8.19, 5.55, 23.5], [-4.95, 4.57, 23.15], [-7.12, 1.8, 23.09], [-5.92, 0.33, 21.85], [-6.09, 3.13, 21.83], [-3.55, 4.41, 21.11], [-8.41, 1.73, 21.12], [-4.65, 0.39, 20.21], [-7.25, 3.15, 20.03], [-5.73, 1.87, 19.26], [-5.88, 4.61, 19.25], [-8.19, 0.52, 18.69], [-3.42, 3.11, 18.35], [-11.66, 1.98, 29.51], [-10.6, 4.76, 29.51], [-12.45, 3.86, 29.08], [-9.81, 1.07, 29.08], [-13.26, 0.02, 28.3], [-8.99, 2.8, 28.3], [-11.54, 3.63, 27.15], [-10.72, 0.85, 27.14], [-12.19, 5.2, 25.86], [-10.07, 2.41, 25.85], [-13.2, 1.55, 25.78], [-9.06, 4.33, 25.78], [-10.79, 0.74, 24.52], [-11.48, 3.52, 24.53], [-8.97, 2.77, 23.54], [-13.27, 5.54, 23.51], [-10.05, 4.57, 23.15], [-12.21, 1.77, 23.07], [-10.99, 0.29, 21.8], [-11.14, 3.09, 21.82], [-8.59, 4.45, 21.04], [-13.47, 1.6, 21.12], [-9.72, 0.38, 20.12], [-12.23, 3.22, 20.1], [-10.91, 1.75, 19.14], [-10.8, 4.47, 19.11], [-13.22, 0.13, 18.78], [-8.02, 3.21, 18.14], [-16.75, 1.98, 29.51], [-15.69, 4.76, 29.51], [-17.54, 3.86, 29.08], [-14.9, 1.07, 29.08], [-18.36, 0.02, 28.3], [-14.09, 2.8, 28.3], [-16.63, 3.63, 27.15], [-15.82, 0.85, 27.14], [-17.29, 5.2, 25.86], [-15.17, 2.41, 25.85], [-18.3, 1.55, 25.78], [-14.15, 4.33, 25.78], [-15.88, 0.74, 24.52], [-16.57, 3.52, 24.53], [-14.08, 2.75, 23.51], [-18.36, 5.54, 23.51], [-15.14, 4.56, 23.12], [-17.29, 1.79, 23.05], [-16.08, 0.33, 21.78], [-16.28, 3.11, 21.75], [-13.79, 4.37, 21.11], [-18.56, 1.61, 21.1], [-14.89, 0.32, 20.07], [-17.42, 3.1, 19.99], [-16.12, 1.61, 18.94], [-16.04, 4.41, 18.94], [-18.69, 0.16, 18.7], [-13.6, 2.91, 18.73]], "largest_force_eV_per_A": 0.032}, "notes_on_the_results": {"warnings": ["The joined cell has rearranged, moving an atom of Pd in Pd₅B₂ by 1.5 Å, and another search could end elsewhere.", "Alone, the slab of Pd₅B₂ has rearranged, moving an atom of Pd by 1.3 Å, much as in the joined cell. Its bare levels are that slab's, and the work is measured against it."]}, "run_times": ["structure search with the learned potential PET-MAD and D3 (202 atoms): 347 s on 16 vCPUs (AMD EPYC).", "r²SCAN+rVV10 relaxation of a slab in our DFT code, 7 runs (90 to 202 atoms): 139 to 2,121 s each on 16 vCPUs (Intel Xeon).", "r²SCAN+rVV10 single point of a slab in our DFT code, 7 runs (90 to 202 atoms): 192 to 939 s each on 16 vCPUs (Intel Xeon)."]}